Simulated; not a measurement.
{"formula": "Ba2SrBN3", "space_group": "P4/mmm", "property": "surface energy and band edges", "of": {"face": "(1 0 1)", "termination": "half a plane of Sr, with Ba at 0.76 Å beneath it as cut"}, "method": {"name": "r²SCAN on a slab, with HSE06 for the band edges that are marked so", "program": "dft", "known_error": "In our tests on ten faces, ionisation energies were on average 0.4 eV off in HSE06 and 0.8 in r²SCAN, and up to 1.1 and 1.7 too low (MgO), and seven faces' affinities 0.3 and 0.4 eV off on average, and up to 0.9 and 1.2; the surface energy is untested."}, "notes": ["The band edges given are the crystal's own.", "The surface stress is rough: in our test on one face of a metal, it went from 0.8 to 1.9 N/m with the mesh and the thickness.", "The cut leaves half of one plane on each side, and a face that ends in a whole plane can have very different values.", "The slab is bare and stoichiometric. A learned potential (PET-OMat) chose its cut and starting positions, from which r²SCAN relaxed it, with its middle held. A reconstruction may have been missed.", "The remaining notes are on the crystal's structure and ground state.", "The gap in r²SCAN is typically 20 to 30% too narrow, by our tests."], "caution": "Some of these results are doubtful; see the notes after them.", "values": {"surface_energy_J_per_m2": 0.71, "ionisation_energy_eV": 1.21, "electron_affinity_eV": 0.08, "ionisation_energy_hse06_eV": 1.47, "electron_affinity_hse06_eV": -0.34, "work_function_eV": 1.26, "gap_at_face_eV": 0.0, "tensile_surface_stress_averaged_over_directions_N_per_m": -0.4, "outer_atoms_move_out_from_slab_middle_A": {"Sr": -0.52}}, "structure": {"cell": {"a": 4.027, "c": 8.561}, "sites": [["Ba", "2g", 0, 0, 0.2906], ["Sr", "1c", 0.5, 0.5, 0], ["B", "1d", 0.5, 0.5, 0.5], ["N", "1a", 0, 0, 0], ["N", "2h", 0.5, 0.5, 0.342]], "relaxed_in": "r²SCAN", "starting_structure": "a calculated one, made by putting other elements into a structure from the Materials Project or the Crystallography Open Database and relaxing it with the learned potential PET-OMat", "slab": {"atoms": 84, "thickness_A": 21.9, "surface_cell": {"a": 8.05, "b": 9.46, "gamma": 90.0}}}, "ground_state": {"method": "r²SCAN", "program": "dft", "energy_above_hull_meV_per_atom": 11, "magnetic_order": "none"}, "notes_on_the_results": {"notes": ["The ionisation energy lies outside the usual range, so it may be wrong.", "Relaxing moves N atoms by up to 1.1 Å, so the values are of a face that has rearranged, and may no longer end as it was cut.", "The face has states of its own at the Fermi level. Moments or a larger reconstruction could open a gap and lower the energy.", "HSE06 was run on a mesh that is coarse for a slab with no gap, so its band edges are less sure.", "The cut breaks 10.5 Ba–N (2.88 Å) and 7.9 Sr–N (2.85 to 2.93 Å) bonds per nm², for the two new faces together."]}, "run_times": {"this_property": ["The learned potential PET-OMat, first guess at the structure, which DFT may not use (7 atoms): 9 s on 4 vCPUs (AMD EPYC).", "The learned potential PET-OMat, screening and relaxations of candidate slabs, 3 runs (at most 128 atoms): from 79 s (1 face) to 6.0 min (13 faces) on 16 vCPUs (AMD EPYC), summing to 9.4 min.", "r²SCAN relaxation in a fixed cell, 6 runs (cell with vacuum): from 15 s (28 atoms, 6 k-points, 6 steps) to 75 s (84 atoms, 9 k-points, 8 steps) on 16 vCPUs (AMD EPYC), summing to 3.5 min.", "r²SCAN single point, 6 runs: from 7 s (7 atoms, 108 k-points) to 30 s (56 atoms, 4 k-points, cell with vacuum) on 4 vCPUs (AMD EPYC), summing to 1.9 min.", "r²SCAN single point, 6 runs (cell with vacuum): from 13 s (42 atoms, 12 k-points) to 44 s (84 atoms, 12 k-points) on 16 vCPUs, summing to 2.7 min.", "r²SCAN single point with band energies, 3 runs (cell with vacuum): from 22 s (42 atoms, 12 k-points, bands at 22 k-points) to 79 s (84 atoms, 16 k-points, bands at 15 k-points) on 16 vCPUs (AMD EPYC), summing to 2.9 min.", "r²SCAN single point with band energies, 2 runs (7 atoms, bands at 1 k-point): 5 s (75 k-points) and 6 s (128 k-points) on 4 vCPUs (AMD EPYC).", "HSE06 single point with band energies (7 atoms, 128 k-points, bands at 1 k-point): 14 s on 16 vCPUs (AMD EPYC).", "HSE06 single point, 3 runs (cell with vacuum): from 29 s (28 atoms, 6 k-points) to 78 s (56 atoms, 4 k-points) on 16 vCPUs (AMD EPYC), summing to 3.0 min.", "Together these used 6.0 vCPU-hours.", "These runs were for 3 cuts of its faces together."]}}